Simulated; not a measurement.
{"formula": "Cs3Dy2YS6", "space_group": "C2/m", "property": "orbital make-up of the electronic states", "method": {"name": "r²SCAN+rVV10, with Löwdin's projections of the states", "program": "our DFT code", "known_error": "In our tests on 61 crystals, our DFT code and VASP agreed within 0.05 eV on a centre and 1 point on a share nine times in ten, but another choice of orbitals often changes a share by 10 to 60% of itself, and typically moves a centre by 0.1 eV, or by 0.3 for an early metal's d and 0.7 for a metal's p."}, "notes": ["Our DFT code projects the states on free atoms' orbitals, made orthogonal by Löwdin's method, and our own script averages over energy, so counts and shares are approximate.", "A shell's centre is the mean energy of the middle 80% of its filled states, over all its element's atoms, and its marks are the means around their 10% and 90% points. Its count includes its share of the bonds, so a formally empty shell has one too.", "Energies are from the valence-band top, and states are counted down to −17 eV. A shell may have gaps between its marks, so its centre is a mean and needn't be a level. Weight in a distant band can pull a mark far out, and the centre too.", "The shares of the highest filled and the lowest empty state are means over any states that are degenerate with them. Those within 0.3 eV can differ, since a flatter band nearby can outweigh that state.", "The rest of the states lies in shells that aren't named, such as most elements' outer s, or in no orbital, as between the atoms. Most metals' empty p shells aren't projected on, so their neighbours' counts and shares take in part of that weight.", "The empty d shell of Cs isn't projected on, so the other atoms' shares take in part of that weight.", "The d shells of Dy and Y are wide enough to take in part of the neighbours' states, so their weight in the filled states can be too high.", "These states are calculated without spin–orbit coupling, which would split Cs 5p.", "The remaining notes are on the crystal's structure and ground state.", "Dy is calculated as trivalent, with its 4f electrons held in the core, so their moment and levels are left out. Its PAW file is pslibrary's, regenerated with an added f projector that was set by agreement with VASP.", "The gap in r²SCAN+rVV10 is usually too narrow, but the 4f levels that are left out, above all Pr's and Tb's, can really lie inside a wide gap, and make the real one narrower still."], "values": {"filled_shells": {"Cs 5p": {"electrons_per_atom": 5.9, "centre_eV": -8.0, "lower_mark_eV": -8.6, "upper_mark_eV": -7.6}, "Dy 5d": {"electrons_per_atom": 1.8, "centre_eV": null, "lower_mark_eV": null, "upper_mark_eV": -1.1}, "Y 4d": {"electrons_per_atom": 1.7, "centre_eV": null, "lower_mark_eV": null, "upper_mark_eV": -1.0}, "S 3p": {"electrons_per_atom": 4.9, "centre_eV": -1.38, "lower_mark_eV": -2.5, "upper_mark_eV": -0.4}}, "shares_within_0.3_eV_of_the_valence_band_top_percent": {"S 3p": 94, "Dy 5d": 1, "Y 4d": 1, "the rest": 4}, "shares_within_0.3_eV_of_the_conduction_band_bottom_percent": {"Dy 5d": 38, "Y 4d": 20, "S 3p": 6, "the rest": 36}, "shares_of_the_highest_filled_state_percent": {"S 3p": 98, "the rest": 2}, "shares_of_the_lowest_empty_state_percent": {"Dy 5d": 38, "Y 4d": 20, "S 3p": 4, "the rest": 37}}, "structure": {"cell": {"a": 7.024, "b": 12.166, "c": 8.356, "beta": 106.28}, "sites": [["Cs", "2a", 0, 0, 0], ["Cs", "4g", 0, 0.3333, 0], ["Dy", "4h", 0, 0.1667, 0.5], ["Y", "2d", 0, 0.5, 0.5], ["S", "4i", 0.2271, 0, 0.6829], ["S", "8j", 0.2278, 0.3331, 0.6829]], "relaxed_in": "r²SCAN+rVV10", "starting_structure": "a calculated one from the Alexandria database"}, "ground_state": {"method": "r²SCAN+rVV10", "program": "our DFT code", "energy_above_hull_meV_per_atom": 3, "magnetic_order_without_4f_moments": "none"}, "notes_on_the_results": {"notes": ["Part of Dy 5d lies far down, among the s bands, which pull its lower mark down to −11.2 eV, and can pull its centre too, which comes out at −2.85 eV, so neither is given as a value.", "Part of Y 4d lies far down, among the s bands, which pull its lower mark down to −11.1 eV, and can pull its centre too, which comes out at −2.75 eV, so neither is given as a value.", "The highest energy at which Cs 5p holds most of the states is −7.51 eV, and the next band begins 4.40 eV above that."]}, "run_times": {"this_property": ["Our DFT code, r²SCAN+rVV10 single point with density of states (12 atoms, 75 k-points, 700-point k-mesh for the density of states): 46 s on 16 vCPUs (Intel Xeon)."]}}